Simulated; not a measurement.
{"formula": "SmCrO3", "space_group": "Pnma", "property": "sound speeds, the Debye temperature, and rough estimates of the thermal conductivity", "method": {"name": "Christoffel's equation for sound, starting from the crystal as relaxed in RPBE", "program": "dft", "run_in": "RPBE", "by_quantity": ["Debye temperature, longitudinal speed of sound, transverse speed of sound: RPBE, from the elastic constants"], "in_general": "The elastic constants, from strained cells in the ground state's own method, give the speeds and the Debye temperature. Cahill's model gives the conductivity of a glass, and Slack's formula a rough one for the crystal, with no scattering calculated and the anharmonicity guessed from Poisson's ratio. In our test on 51 measured crystals, with r²SCAN's elastic constants, Slack's was typically off by a factor of 2.6, either way. The ground state's own program gives the stresses. Our own scripts fit the elastic constants to them, and apply the published formulas.", "caveats": ["Our PAW files hold the 4f electrons of Sm in the core, as those of a trivalent ion, so its 4f moments and levels are left out unless a method treats that shell by name."]}, "values": {"longitudinal_sound_speed_of_a_polycrystal_in_km/s": 6.32, "shear_sound_speed_of_a_polycrystal_in_km/s": 3.48, "Debye_mean_of_the_sound_speeds_in_km/s": 3.87, "highest_sound_speed_in_any_direction_in_km/s": 6.49, "lowest_sound_speed_in_any_direction_in_km/s": 2.97, "acoustic_impedance_of_a_polycrystal_in_MRayl": 44.5, "Debye_temperature_from_the_elastic_constants_in_K": 506, "least_lattice_thermal_conductivity_at_300_K_by_Cahill's_model_in_W/(m_K)": 1.19, "lattice_thermal_conductivity_at_300_K_by_Slack's_formula_in_W/(m_K)": 7.6}, "structure": {"cell": {"a": 5.633, "b": 7.751, "c": 5.411}, "sites": [["Sm", "4c", 0.06, 0.25, 0.4849], ["Cr", "4a", 0, 0, 0], ["O", "4c", 0.4724, 0.25, 0.5935], ["O", "8d", 0.204, 0.5489, 0.7012]], "relaxed_in": "RPBE", "starting_structure": "a calculated one from the Materials Project"}, "notes_on_the_results": {"notes": ["Sound, from the elastic constants by the DFT code's RPBE: in a polycrystal 6.32 km/s lengthwise and 3.48 in shear, from a bulk modulus of 167 GPa, a shear modulus of 85.4 GPa and a density of 7.04 g/cm³. Its acoustic impedance is 44.5 MRayl.", "The three waves' speeds in km/s are 5.96, 3.76 and 3.72 along a; 6.46, 3.76 and 3.37 along b; 6.21, 3.72 and 3.37 along c. Over all directions they range from 2.97 to 6.49.", "Debye temperature: 506 K, from a mean speed of 3.87 km/s, which is over the single crystal's directions and weights the slowest waves most.", "Cahill's model gives 1.19 W/(m K) at 300 K for the conductivity that its lattice would have as a glass, which is roughly the least that it could have.", "Slack's formula gives 7.6 W/(m K) at 300 K, for 20 atoms in the primitive cell and a Grüneisen parameter of 1.66, which is only guessed from Poisson's ratio, 0.28. No scattering of phonons was calculated."]}, "run_times": {"this_calculation": ["RPBE relaxation in a fixed cell for the elastic constants, 7 runs (20 atoms, 90 k-points, spin-polarised): from 8 s (1 step) to 70 s (5 steps) on 16 vCPUs, summing to 5.0 min."]}}